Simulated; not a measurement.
{"formula": "BaMgH4", "space_group": "Cmcm", "property": "surface energy and band edges", "of": {"face": "(1 0 0)", "termination": "BaMgH4, with BaMgH4 at 2.09 Å beneath it as cut"}, "method": {"name": "r²SCAN on a slab, with HSE06 for the band edges that are marked so", "program": "dft", "known_error": "In our tests on ten faces, ionisation energies were on average 0.4 eV off in HSE06 and 0.8 in r²SCAN, and up to 1.1 and 1.7 too low (MgO), and seven faces' affinities 0.3 and 0.4 eV off on average, and up to 0.9 and 1.2; the surface energy is untested."}, "notes": ["The band edges are the crystal's own, and leave out the face's states in the gap.", "The slab is bare and stoichiometric. A learned potential (PET-OMat) chose its cut and starting positions, from which r²SCAN relaxed it, with its middle held. A reconstruction may have been missed.", "The remaining notes are on the crystal's structure and ground state.", "The gap in r²SCAN is typically 20 to 30% too narrow, by our tests."], "caution": "Some of these results are doubtful; see the notes after them.", "values": {"surface_energy_J_per_m2": 0.49, "ionisation_energy_eV": 3.56, "electron_affinity_eV": 0.74, "ionisation_energy_hse06_eV": 3.87, "electron_affinity_hse06_eV": 0.59, "gap_at_face_eV": 2.55, "empty_surface_states_below_conduction_bottom_eV": 0.28, "tensile_surface_stress_averaged_over_directions_N_per_m": 0.4, "outer_atoms_move_out_from_slab_middle_A": {"Ba": -0.13, "Mg": -0.16, "H": {"least": -0.23, "greatest": 0.12}}}, "structure": {"cell": {"a": 4.17, "b": 13.681, "c": 5.68}, "sites": [["Ba", "4c", 0, 0.3629, 0.25], ["Mg", "4c", 0, 0.0961, 0.25], ["H", "4a", 0, 0, 0], ["H", "4c", 0, 0.5836, 0.25], ["H", "8f", 0, 0.1891, 0.0083]], "relaxed_in": "r²SCAN", "starting_structure": "a calculated one from the Materials Project", "slab": {"atoms": 96, "thickness_A": 16.7, "surface_cell": {"a": 5.68, "b": 13.68, "gamma": 90.0}}}, "ground_state": {"method": "r²SCAN", "program": "dft", "energy_above_hull_meV_per_atom": 5, "magnetic_order": "none"}, "notes_on_the_results": {"notes": ["The lowest of the face's empty states lies only 1.01 eV under the vacuum level, and so may reach well outside the face.", "The cut breaks 10.3 Ba–H (2.65 Å) and 5.1 Mg–H (2.09 Å) bonds per nm², besides 10.3 Ba–H (3.14 Å) contacts, for the two new faces together."]}, "run_times": {"this_property": ["The learned potential PET-OMat, first guess at the structure, which DFT may not use (12 atoms): 8 s on 4 vCPUs (AMD EPYC).", "The learned potential PET-OMat, screening and relaxations of candidate slabs, 3 runs (at most 128 atoms): from 66 s (1 face) to 9.6 min (15 faces) on 16 vCPUs (AMD EPYC), summing to 12 min.", "r²SCAN relaxation in a fixed cell, 6 runs (cell with vacuum): from 7 s (36 atoms, 12 k-points, 3 steps) to 31 s (72 atoms, 8 k-points, 6 steps) on 16 vCPUs (AMD EPYC), summing to 1.9 min.", "r²SCAN single point, 8 runs: from 7 s (12 atoms, 80 k-points) to 23 s (36 atoms, 20 k-points, cell with vacuum) on 4 vCPUs (AMD EPYC), summing to 1.9 min.", "r²SCAN single point, 4 runs (cell with vacuum): from 15 s (60 atoms, 8 k-points) to 31 s (96 atoms, 8 k-points) on 16 vCPUs (AMD EPYC), summing to 86 s.", "r²SCAN single point with band energies, 3 runs (cell with vacuum): from 20 s (36 atoms, 20 k-points, bands at 33 k-points) to 64 s (96 atoms, 8 k-points, bands at 18 k-points) on 16 vCPUs (AMD EPYC), summing to 2.0 min.", "r²SCAN single point with band energies, 2 runs (12 atoms, bands at 1 k-point): 7 s (72 k-points) and 7 s (48 k-points) on 4 vCPUs (AMD EPYC).", "HSE06 single point with band energies (12 atoms, 72 k-points, bands at 3 k-points): 13 s on 16 vCPUs (AMD EPYC).", "HSE06 single point, 3 runs (cell with vacuum): from 11 s (24 atoms, 9 k-points) to 42 s (60 atoms, 3 k-points) on 16 vCPUs (AMD EPYC), summing to 76 s.", "Together these used 5.3 vCPU-hours.", "These runs were for 3 cuts of its faces together."]}}